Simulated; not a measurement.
{"conductor": "Al3Zr (D023)", "space_group": "I4/mmm (139)", "shape": "a free-standing (001) film with both faces ending in Al that, as cut, lies 2.14 Å above the next layer, of Al and Zr", "atoms_in_the_bare_cut's_repeat": "Al20Zr6", "nominal_thickness_nm_at_r²SCAN's_lattice": 2.8, "series": ["The (001) films of Al3Zr (D023) with both faces ending in Al that, as cut, lies 2.14 Å above the next layer, of Al and Zr", "Conductors' bare films of about 3 nm in thickness"], "about": "The ballistic conductance counts the channels that are open along the current, with the atoms at rest. It's the most that this perfect periodic structure could pass, with ideal contacts, and isn't a resistivity: a real line conducts far less once it's longer than a mean free path, and roughness can scatter its surface's states most.", "method": "Plane-wave PAW DFT in VASP, in r²SCAN, PBEsol, RPBE and PBEsol+SOC, at 450 eV, with the datasets Al and Zr_sv, about 15 Å of vacuum and no dipole correction. The structure is r²SCAN's, and in PBEsol and RPBE it's scaled evenly to that method's own bulk volume, without being relaxed again. PBEsol+SOC adds spin–orbit coupling to PBEsol's converged potential, without further self-consistency. The self-consistent run, which gives the work function, has a Gaussian smearing of 0.06 eV, and k-points that span 60 Å or more. In its fixed potential we took the bands and their slopes at 78 k-points in r²SCAN. Our own script then continued each level linearly across its cell of that mesh, found the chemical potential at 300 K, and averaged the number of open channels over the electrons' energies. The bulk's values are calculated likewise, along the same direction. The nominal thickness is that of a layer that holds the conductor's atoms at the bulk's mean volume for an atom. The excess energy is at 0 K, over as much of the bulk crystal as its atoms make, with the rest as Al metal. That is a lower bound, as the conductor may form a richer compound before it can stand beside that element. 1 fΩ m² is 10⁻¹⁵ Ω m², and one quantum is 77.5 µS.", "structure_found_by": "It's a flat cut through the crystal. It keeps r²SCAN's bulk lattice along its plane, in the shortest repeat. PBEsol relaxed all its atoms, both as cut and from a shaken start with no symmetry. The shaken one ended no lower, to within 8 meV, so r²SCAN then relaxed the other. Longer repeats and other packings weren't searched, so it needn't be the lowest form, and a real film might reconstruct or break up. r²SCAN's relaxation has 0.1 eV of smearing, and k-points that span 40 Å or more. With those it also tried a start with parallel moments and one with mixed signs. No moment of 0.1 μB stayed that lowers the cell by 3 meV, so the final runs start with no spin.", "tests": "Our sums gave free electrons' exact conductance within 1% in one, two and three dimensions, but they can miscount at a node or a small gap, usually upwards, unless the mesh there is very fine. Several metals' bulk conductances are within about 1% of those that a second code, our DFT code, gave by another method, and CoSi's and CuAl2's within 3%. A finer mesh moved most tested bulks' by at most about 1%. In seven films, of Cu, Ru, Mo, NiAl, MoP, CoSi and NbAs, a cutoff of 600 eV, 5 Å more vacuum, denser k-points or a finer mesh for the bands moved r²SCAN's conductance by at most 1.1%, its excess energy by 0.4% and its work function by 0.03 eV (0.7%). ", "lab_check": "The conductance hasn't been checked against measurements. The work functions missed our check, on 24 clean faces of ten elements, in films of 1.5 nm or more, against Derry, Kern and Worth's recommended values (as arXiv:1902.07811 quotes them). On average r²SCAN's were 0.28 eV (5.9%) off, PBEsol's 0.20 eV (4.2%) and RPBE's 0.41 eV (8.7%), mostly too low, where our mark was 5%. Their changes between faces were 38 to 43% off, against a mark of 35%, though about 89% had the right sign.", "results": {"r²SCAN": {"ballistic_conductance_along": {"[010]": {"in_quanta_of_2e2_over_h_per_nm_of_width": 16.6, "per_area_of_the_cross_section_per_fOhm_m2": 0.459, "the_bulk's_per_fOhm_m2": 0.435, "over_the_bulk's": 1.06, "quanta_with_the_chemical_potential_shifted_by_eV": {"-0.2": 14.4, "-0.1": 15.4, "+0.1": 16.9, "+0.2": 17.5}, "conductivity_over_the_bulk's_if_all_states_had_one_lifetime": 0.959}, "[110]": {"in_quanta_of_2e2_over_h_per_nm_of_width": 16.3, "per_area_of_the_cross_section_per_fOhm_m2": 0.45, "the_bulk's_per_fOhm_m2": 0.43, "over_the_bulk's": 1.05, "quanta_with_the_chemical_potential_shifted_by_eV": {"-0.2": 14.5, "-0.1": 15.3, "+0.1": 16.8, "+0.2": 17.5}, "conductivity_over_the_bulk's_if_all_states_had_one_lifetime": 0.959}}, "density_of_states_at_the_chemical_potential_per_eV_and_atom_of_the_conductor": 0.361, "the_bulk's_density_of_states": 0.238, "work_function_eV": 4.18, "excess_energy_eV_per_atom": 0.109, "excess_energy_per_nominal_surface_J_m2": 1.42}, "PBEsol": {"lengths_scaled_by": 0.9977, "ballistic_conductance_along": {"[010]": {"in_quanta_of_2e2_over_h_per_nm_of_width": 16.8, "per_area_of_the_cross_section_per_fOhm_m2": 0.467, "the_bulk's_per_fOhm_m2": 0.442, "over_the_bulk's": 1.06, "quanta_with_the_chemical_potential_shifted_by_eV": {"-0.2": 14.6, "-0.1": 15.7, "+0.1": 17.2, "+0.2": 18.3}, "conductivity_over_the_bulk's_if_all_states_had_one_lifetime": 0.957}, "[110]": {"in_quanta_of_2e2_over_h_per_nm_of_width": 16.5, "per_area_of_the_cross_section_per_fOhm_m2": 0.459, "the_bulk's_per_fOhm_m2": 0.435, "over_the_bulk's": 1.06, "quanta_with_the_chemical_potential_shifted_by_eV": {"-0.2": 14.7, "-0.1": 15.5, "+0.1": 17.3, "+0.2": 18.5}, "conductivity_over_the_bulk's_if_all_states_had_one_lifetime": 0.957}}, "density_of_states_at_the_chemical_potential_per_eV_and_atom_of_the_conductor": 0.394, "the_bulk's_density_of_states": 0.256, "work_function_eV": 4.19, "excess_energy_eV_per_atom": 0.109, "excess_energy_per_nominal_surface_J_m2": 1.43}, "RPBE": {"lengths_scaled_by": 1.0113, "ballistic_conductance_along": {"[010]": {"in_quanta_of_2e2_over_h_per_nm_of_width": 16.7, "per_area_of_the_cross_section_per_fOhm_m2": 0.458, "the_bulk's_per_fOhm_m2": 0.428, "over_the_bulk's": 1.07, "quanta_with_the_chemical_potential_shifted_by_eV": {"-0.2": 14.4, "-0.1": 15.7, "+0.1": 17.3, "+0.2": 18.3}, "conductivity_over_the_bulk's_if_all_states_had_one_lifetime": 0.972}, "[110]": {"in_quanta_of_2e2_over_h_per_nm_of_width": 16.5, "per_area_of_the_cross_section_per_fOhm_m2": 0.452, "the_bulk's_per_fOhm_m2": 0.422, "over_the_bulk's": 1.07, "quanta_with_the_chemical_potential_shifted_by_eV": {"-0.2": 14.6, "-0.1": 15.6, "+0.1": 17.4, "+0.2": 18.4}, "conductivity_over_the_bulk's_if_all_states_had_one_lifetime": 0.972}}, "density_of_states_at_the_chemical_potential_per_eV_and_atom_of_the_conductor": 0.397, "the_bulk's_density_of_states": 0.261, "work_function_eV": 4.1, "excess_energy_eV_per_atom": 0.095, "excess_energy_per_nominal_surface_J_m2": 1.21}, "PBEsol+SOC": {"lengths_scaled_by": 0.9977, "ballistic_conductance_along": {"[010]": {"in_quanta_of_2e2_over_h_per_nm_of_width": 16.7, "per_area_of_the_cross_section_per_fOhm_m2": 0.464, "the_bulk's_per_fOhm_m2": 0.441, "over_the_bulk's": 1.05, "quanta_with_the_chemical_potential_shifted_by_eV": {"-0.2": 14.5, "-0.1": 15.6, "+0.1": 17.2, "+0.2": 18.2}, "conductivity_over_the_bulk's_if_all_states_had_one_lifetime": 0.951}, "[110]": {"in_quanta_of_2e2_over_h_per_nm_of_width": 16.4, "per_area_of_the_cross_section_per_fOhm_m2": 0.456, "the_bulk's_per_fOhm_m2": 0.434, "over_the_bulk's": 1.05, "quanta_with_the_chemical_potential_shifted_by_eV": {"-0.2": 14.7, "-0.1": 15.5, "+0.1": 17.2, "+0.2": 18.3}, "conductivity_over_the_bulk's_if_all_states_had_one_lifetime": 0.951}}, "density_of_states_at_the_chemical_potential_per_eV_and_atom_of_the_conductor": 0.393, "the_bulk's_density_of_states": 0.256}}, "agreement_on_the_conductance_per_area": {"[010]": {"range_across_methods_as_percent_of_their_mean": 2, "it_is": "above the bulk's in every method"}, "[110]": {"range_across_methods_as_percent_of_their_mean": 2, "it_is": "above the bulk's in every method"}}, "inside_the_film": {"about": "In r²SCAN. The shares of the conductance along [010] weigh each state by its projections on the atoms' spheres, which favour d orbitals.", "layers": 19, "spacings_of_the_top_layers_in_the_bulk_and_here_A": [[2.143, 2.087], [0.117, 0.049], [2.044, 2.063]], "percent_of_the_conductance_by_layer_from_the_top": [["Al2", 6.9], ["Al", 1.4], ["Zr", 12.5], ["Al2", 2.9], ["Zr", 10.5], ["Al", 1.3], ["Al2", 2.3], ["Al", 1.2], ["Zr", 10.1], ["Al2", 2.2], ["Zr", 10.1], ["Al", 1.2], ["Al2", 2.3], ["Al", 1.3], ["Zr", 10.5], ["Al2", 2.9], ["Zr", 12.5], ["Al", 1.4], ["Al2", 6.9]]}, "structure_in_r²SCAN": {"repeat_A": [[3.998, 0.0, 0.0], [0.0, 3.998, 0.0]], "currents'_directions": {"[010]": [1.0, 0.0, 0.0], "[110]": [0.707, -0.707, 0.0]}, "atoms_A": [["Al", 0.0, -1.999, 7.637], ["Al", 1.999, 0.0, 7.637], ["Al", 1.999, -1.999, 9.723], ["Zr", 0.0, 0.0, 9.772], ["Al", 1.999, 0.0, 11.834], ["Al", 0.0, -1.999, 11.834], ["Zr", 0.0, 0.0, 13.854], ["Al", 1.999, -1.999, 14.003], ["Al", 1.999, 0.0, 16.107], ["Al", 0.0, -1.999, 16.107], ["Al", 0.0, 0.0, 18.255], ["Zr", 1.999, -1.999, 18.358], ["Al", 0.0, -1.999, 20.4], ["Al", 1.999, 0.0, 20.4], ["Zr", 1.999, -1.999, 22.442], ["Al", 0.0, 0.0, 22.545], ["Al", 0.0, -1.999, 24.693], ["Al", 1.999, 0.0, 24.693], ["Al", 1.999, -1.999, 26.797], ["Zr", 0.0, 0.0, 26.946], ["Al", 1.999, 0.0, 28.966], ["Al", 0.0, -1.999, 28.966], ["Zr", 0.0, 0.0, 31.028], ["Al", 1.999, -1.999, 31.077], ["Al", 1.999, 0.0, 33.163], ["Al", 0.0, -1.999, 33.163]]}, "run_times": ["r²SCAN relaxation of a bulk crystal, in VASP, 4 runs (1 to 8 atoms): 12 to 1,015 s each on 16 vCPUs (AMD EPYC, Intel Xeon).", "r²SCAN bands of a bulk crystal, in VASP (8 atoms): 2,958 s on 32 vCPUs (AMD EPYC).", "PBEsol relaxation of a bulk crystal, in VASP, 4 runs (1 to 8 atoms): 6 to 493 s each on 16 vCPUs (AMD EPYC).", "PBEsol bands of a bulk crystal, in VASP (8 atoms): 1,042 s on 32 vCPUs (Intel Xeon).", "RPBE relaxation of a bulk crystal, in VASP, 4 runs (1 to 8 atoms): 6 to 1,514 s each on 16 vCPUs (AMD EPYC, Intel Xeon).", "RPBE bands of a bulk crystal, in VASP (8 atoms): 1,830 s on 32 vCPUs (AMD EPYC).", "PBEsol bands with spin–orbit coupling of a bulk crystal, in VASP (8 atoms): 4,928 s on 32 vCPUs (Intel Xeon).", "PBEsol relaxation of a film, in VASP, 2 runs (26 atoms): 205 to 678 s each on 32 vCPUs (AMD EPYC).", "r²SCAN relaxation of a film, in VASP (26 atoms): 712 s on 32 vCPUs (AMD EPYC).", "r²SCAN single point of a film, in VASP, 2 runs (26 atoms): 755 to 1,006 s each on 32 vCPUs (AMD EPYC, Intel Xeon).", "r²SCAN bands of a film, in VASP (26 atoms): 1,433 s on 32 vCPUs (Intel Xeon).", "r²SCAN single point of a bulk crystal, in VASP, 2 runs (1 to 8 atoms): 20 to 1,221 s each on 16 vCPUs (AMD EPYC).", "PBEsol bands of a film, in VASP (26 atoms): 731 s on 32 vCPUs (Intel Xeon).", "PBEsol single point of a bulk crystal, in VASP, 2 runs (1 to 8 atoms): 5 to 792 s each on 16 vCPUs (AMD EPYC).", "RPBE bands of a film, in VASP (26 atoms): 652 s on 32 vCPUs (AMD EPYC).", "RPBE single point of a bulk crystal, in VASP, 2 runs (1 to 8 atoms): 37 to 383 s each on 16 vCPUs (AMD EPYC).", "PBEsol bands with spin–orbit coupling of a film, in VASP (26 atoms): 1,427 s on 32 vCPUs (AMD EPYC)."]}